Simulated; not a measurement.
{"formula": "Cs3La2PuS6", "space_group": "C2/m", "property": "magnetic ordering temperature, exchange couplings and magnons", "method": {"name": "r²SCAN+rVV10 fit to collinear orders' energies, with a classical Monte Carlo", "program": "The DFT code and UppASD 6.0.2", "known_error": "Our tests had too few crystals with such spins to give its error."}, "notes": ["These values belong to the calculated collinear order, which may well not be the real one, and another order would have others.", "The couplings are from the energies of collinear orders, with the relaxed crystal held. 10 runs were made, in cells of up to 24 atoms. The k-meshes have 12 to 18 points.", "The Curie–Weiss temperature is much rougher than an ordering temperature, and can have the wrong sign where couplings compete.", "With the same couplings, quantum spins S would have mean-field and Curie–Weiss temperatures (S + 1)/S times as large as these classical ones.", "The remaining notes are on the crystal's structure and ground state.", "A partly filled 5f shell has several states in r²SCAN, and a calculation can end in one that is up to 0.1 eV per atom above the lowest, with another gap and another ranking of the magnetic orders.", "r²SCAN puts the filled 5f levels of plutonium too high and the empty ones too low, so the real gap may be much wider than r²SCAN's.", "With spin–orbit coupling a gap in r²SCAN+rVV10 is usually too narrow, so it needn't be nearer the real one than the gap without.", "r²SCAN+rVV10 can choose the wrong magnetic order, or give one to a crystal that really has none."], "caution": "Some of these results are doubtful; see the notes after them.", "structure": {"cell": {"a": 7.375, "b": 12.823, "c": 8.389, "beta": 107.11}, "sites": [["Cs", "2a", 0, 0, 0], ["Cs", "4g", 0, 0.3321, 0], ["La", "4h", 0, 0.1666, 0.5], ["Pu", "2d", 0, 0.5, 0.5], ["S", "4i", 0.2369, 0, 0.6881], ["S", "8j", 0.2249, 0.3368, 0.6872]], "relaxed_in": "r²SCAN+rVV10", "starting_structure": "a calculated one from the Alexandria database"}, "values": {"curie_temperature_K": null}, "ground_state": {"method": "r²SCAN+rVV10", "program": "dft", "energy_above_hull_meV_per_atom": 3, "magnetic_order": "ferromagnetic", "kind_of_order_is_decided_in_this_method": false}, "notes_on_the_results": {"notes": ["Because of the f moments of Pu, none of the figures below is given as a value.", "They are fitted to E = −Σ J e·e over pairs of unit vectors, so a positive J favours parallel spins. There are 4 couplings, out to 9.4 Å, which take in those of longer bonds. Of the couplings, 2 are too small to tell from none, and taken as none. The fit misses the energies by 0.01 meV per spin, where those energies span 0.66 meV per spin. The spins are Pu 5.0 μB, by the orders' net moments. Spin–orbit coupling is left out, and the functional describes the f moments of Pu badly, so what follows may be far from the truth.", "The chief couplings in meV, each with the first atom's number of such neighbours: Pu–Pu −0.17 (2 at 7.38 Å), +0.15 (4 at 7.40 Å).", "All of one atom's couplings add up to: Pu +0.26 meV.", "Cooled in UppASD, the model ends in a spiral or canted state, 0.11 meV per spin below this order. That gain is 44.7% of the cooled state's energy. In that state the Pu–Pu pairs at 7.38 Å that are parallel in this order have a mean cosine of −0.60, and the Pu–Pu pairs at 7.40 Å that are parallel in this order have a mean cosine of +0.45.", "In a classical Monte Carlo (UppASD) the cooled state orders at 0.57 K, against 1.8 K in mean field. That state isn't the collinear order that was calculated. In one direction its order has next to no stiffness, since its layers or chains are hardly coupled or since couplings cancel, and a lone layer or chain of such spins never quite orders. So the Monte Carlo's figure is only an estimate: the temperature at which the order spreads across the finite sample that was simulated, or across one of its layers. Whether and where the real crystal orders would depend on its anisotropy and on quantum fluctuations, which are left out. The Curie–Weiss temperature is +1.0 K for these classical spins.", "The remaining notes are on the crystal's structure and ground state.", "The ground state's moments on plutonium are the spins alone, without the orbital moments that spin–orbit coupling brings. The real moments on plutonium, and their order, may be quite different, or they may vanish.", "The magnetic order is undecided, since the lowest states are too close to rank with confidence. The spins lie 7.4 Å or more apart and hardly couple, so they would be paramagnetic at all but the lowest temperatures."]}, "run_times": {"this_property": ["r²SCAN+rVV10 single point, 10 runs (24 atoms, spin-polarised): from 51 s (12 k-points) to 6.9 min (18 k-points) on 16 vCPUs (Intel Xeon), summing to 24 min.", "UppASD, classical Heisenberg Monte Carlo temperature scan with the model's ground state (1 spin and 3 couplings per cell, supercells of some thousands of spins): 53 s on 16 vCPUs (Intel Xeon).", "Together these used 6.6 vCPU-hours."]}}